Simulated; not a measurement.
{"material": "amorphous Be₀.₆Si₀.₄O₁.₄ on GaN", "family": "amorphous insulators on GaN and silicon carbide", "design": {"channel": "GaN", "host": "Be", "guest": "Si", "share": 0.4, "nitrogen": 0}, "what": "one cell of amorphous Be₀.₆Si₀.₄O₁.₄", "formula": "Be33O77Si22", "method": "Quenched from the melt with the learned potential PET-MAD, which also gave the vibrations, and relaxed with its cell in r²SCAN (our DFT code). The gap with vibrations is from one snapshot, so its difference from the gap at rest is noisy. A gap is at Γ. It passes over one filled level for every 20 anions, and up to as many empty ones that are spread over fewer than ten atoms. The optical permittivity is from r²SCAN in VASP.", "check_against_measurements": {"summary": "Barriers for holes were compared with 18 photoemission values from three groups, mostly of simple oxides on GaN. A change of insulator within one group's values was 0.63 eV off, against 1.03 eV for predicting no change, but among the metal oxides alone it was hardly better than predicting no change. Barriers for electrons failed the same check (1.6 eV off, no better than no change), and oxynitrides, the interface's own dipole and the other properties are unchecked.", "properties": {"barrier for holes": {"bar": "missed, with an error in a change of 0.63 eV, where 0.5 was allowed and predicting no change gives 1.03", "least_change_taken_as_resolved": "0.65 eV"}}, "failed": {"barrier for electrons": "an error in a change of 1.63 eV, against a bar of 0.50 and 1.60 for predicting no change"}}, "known_limit": "Against 12 measured cases on GaN and SiC, ten of this method's conduction edges were within about 0.8 eV, as often high as low. MgO's was about 3 eV too low, and that of an oxide of Al and Ti 1.5 eV too high. So a change in the barrier for electrons between insulators was no better than predicting none.", "caveats": ["By our own rule, a cell is partly crystallised if its cations' strongest Bragg peak is over half a perfect crystal's. Glassy ones have 0.15 to 0.4 of it, and some lie between.", "The hybrid's gaps of these glasses can miss those of real films by about 2 eV either way. Silica's is 9.9 eV against a measured 8.9 (Afanas'ev and Stesmans, 2000), and MgO's barriers on GaN are 2.3 eV for holes and 0.1 for electrons, against a measured 1.2 and 2.8 (Supardan and colleagues, 2019)."], "quench_ps": 14.7, "partly_crystallised": false, "density_g_cm3": 2.313, "optical_permittivity_zz": 2.349, "gap_ev": {"r2scan": 5.596, "hse06": 6.729, "dielectric_dependent_pbe0": 9.268, "dielectric_dependent_pbe0_with_vibrations": 8.919}, "cations": {"Be": {"anions_around": 3.364, "median_bond_angstrom": 1.591}, "Si": {"anions_around": 4.045, "median_bond_angstrom": 1.618}}, "largest_force_left_ev_angstrom": 0.025, "structure_from_learned_potential": {"lattice_angstrom": [[11.554, 0.0, 0.0], [0.0, 11.554, 0.0], [0.0, 0.0, 11.554]], "sites_fractional": [["O", 0.7586, 0.8017, 0.3769], ["Be", 0.6287, 0.7818, 0.4175], ["Be", 0.6015, 0.1728, 0.3808], ["Si", 0.9462, 0.9905, 0.8673], ["O", 0.4444, 0.482, 0.6113], ["O", 0.0549, 0.2899, 0.2351], ["O", 0.3027, 0.235, 0.4851], ["O", 0.0938, 0.5229, 0.2467], ["Be", 0.8244, 0.7641, 0.2667], ["O", 0.4143, 0.6866, 0.3379], ["Be", 0.1282, 0.8667, 0.4131], ["O", 0.7933, 0.2751, 0.7754], ["O", 0.9957, 0.5121, 0.7722], ["Si", 0.2072, 0.0029, 0.815], ["O", 0.3424, 0.018, 0.3883], ["O", 0.1645, 0.3551, 0.8555], ["O", 0.5518, 0.8901, 0.4011], ["Si", 0.2099, 0.3418, 0.4796], ["Be", 0.8266, 0.3482, 0.2133], ["O", 0.1374, 0.654, 0.6772], ["O", 0.9189, 0.1539, 0.3844], ["O", 0.0569, 0.63, 0.4524], ["Si", 0.9841, 0.7568, 0.9861], ["O", 0.8193, 0.2075, 0.1885], ["O", 0.9095, 0.9579, 0.4991], ["Be", 0.2713, 0.8656, 0.6037], ["O", 0.9258, 0.9579, 0.2721], ["O", 0.7181, 0.7592, 0.794], ["Be", 0.1645, 0.2518, 0.7709], ["Be", 0.991, 0.2692, 0.3595], ["Be", 0.2189, 0.0399, 0.3134], ["Si", 0.6034, 0.7705, 0.8693], ["O", 0.7738, 0.8483, 0.6008], ["O", 0.2105, 0.1311, 0.7677], ["Si", 0.5147, 0.3918, 0.6871], ["O", 0.287, 0.628, 0.5201], ["Be", 0.6914, 0.5761, 0.5005], ["Be", 0.7733, 0.8784, 0.029], ["O", 0.6921, 0.371, 0.1949], ["Be", 0.7819, 0.1694, 0.318], ["O", 0.2386, 0.1708, 0.2861], ["O", 0.5962, 0.1643, 0.1182], ["Be", 0.8407, 0.1365, 0.0446], ["Be", 0.6502, 0.4026, 0.3377], ["Si", 0.0353, 0.3854, 0.8184], ["O", 0.2615, 0.988, 0.9463], ["O", 0.901, 0.3709, 0.3369], ["Si", 0.382, 0.6843, 0.2005], ["O", 0.5789, 0.9403, 0.18], ["Be", 0.4307, 0.9227, 0.4416], ["O", 0.0769, 0.9521, 0.8283], ["O", 0.5028, 0.1371, 0.4881], ["O", 0.295, 0.7802, 0.1507], ["Be", 0.4349, 0.923, 0.7454], ["O", 0.2507, 0.4201, 0.3677], ["Be", 0.8579, 0.9534, 0.633], ["Si", 0.2275, 0.4707, 0.2392], ["Be", 0.3207, 0.5076, 0.5847], ["Be", 0.5682, 0.8351, 0.1061], ["Be", 0.031, 0.6261, 0.3215], ["O", 0.108, 0.0005, 0.3946], ["Si", 0.1763, 0.2451, 0.1823], ["O", 0.587, 0.6366, 0.9224], ["O", 0.9355, 0.0931, 0.9569], ["O", 0.5124, 0.4347, 0.8227], ["O", 0.0734, 0.2966, 0.4744], ["O", 0.9401, 0.36, 0.9179], ["O", 0.7475, 0.6169, 0.6111], ["O", 0.2023, 0.9729, 0.1795], ["Be", 0.8142, 0.8638, 0.4753], ["Si", 0.7864, 0.7278, 0.677], ["O", 0.0356, 0.2916, 0.7073], ["O", 0.473, 0.1986, 0.2999], ["O", 0.1682, 0.1624, 0.07], ["O", 0.852, 0.314, 0.5608], ["Be", 0.8036, 0.3674, 0.4365], ["O", 0.6973, 0.2707, 0.3878], ["O", 0.3843, 0.0937, 0.1072], ["O", 0.3759, 0.8353, 0.5255], ["O", 0.6487, 0.388, 0.6425], ["O", 0.8981, 0.8665, 0.9446], ["O", 0.4937, 0.0252, 0.6895], ["O", 0.5462, 0.4872, 0.0526], ["O", 0.9052, 0.6528, 0.2583], ["O", 0.5043, 0.7128, 0.1304], ["Si", 0.5335, 0.1413, 0.6297], ["O", 0.6745, 0.1622, 0.6238], ["Si", 0.8502, 0.5857, 0.1406], ["O", 0.7251, 0.4496, 0.9087], ["Be", 0.9876, 0.3018, 0.5846], ["Be", 0.6981, 0.251, 0.1222], ["O", 0.0725, 0.8054, 0.0828], ["O", 0.8002, 0.8243, 0.1519], ["O", 0.1598, 0.8186, 0.5335], ["O", 0.2883, 0.9191, 0.7271], ["Be", 0.6444, 0.0439, 0.1222], ["O", 0.2426, 0.3636, 0.1503], ["O", 0.9037, 0.6515, 0.0283], ["O", 0.4923, 0.8248, 0.8124], ["O", 0.8968, 0.4532, 0.1448], ["O", 0.0622, 0.706, 0.883], ["Si", 0.2606, 0.0561, 0.0678], ["Be", 0.3749, 0.7157, 0.4668], ["Be", 0.4763, 0.1607, 0.1689], ["O", 0.2228, 0.4209, 0.5912], ["Si", 0.7428, 0.284, 0.6476], ["O", 0.7256, 0.4752, 0.4258], ["Be", 0.5911, 0.6234, 0.0685], ["Be", 0.6128, 0.4732, 0.1721], ["Be", 0.5235, 0.5962, 0.3601], ["O", 0.7599, 0.2422, 0.9957], ["O", 0.9232, 0.7223, 0.709], ["O", 0.7712, 0.0152, 0.0804], ["Si", 0.1687, 0.8334, 0.1778], ["Be", 0.6112, 0.9632, 0.3077], ["O", 0.1274, 0.7904, 0.304], ["O", 0.6844, 0.0697, 0.333], ["Be", 0.8349, 0.9492, 0.182], ["O", 0.5474, 0.4894, 0.2911], ["Si", 0.0272, 0.6462, 0.7615], ["Si", 0.8046, 0.3321, 0.9012], ["Si", 0.9662, 0.0239, 0.3854], ["O", 0.5933, 0.6592, 0.4513], ["Be", 0.9956, 0.4196, 0.2367], ["Si", 0.5922, 0.4905, 0.9194], ["O", 0.3171, 0.5628, 0.1851], ["O", 0.709, 0.5969, 0.1397], ["Si", 0.1522, 0.6732, 0.5403], ["Si", 0.3814, 0.157, 0.3996], ["O", 0.4734, 0.2566, 0.6845], ["O", 0.6422, 0.8382, 0.9897], ["O", 0.8744, 0.999, 0.7497]]}, "structure_after_r2scan": {"lattice_angstrom": [[11.418, 0.159, 0.019], [0.159, 11.701, -0.036], [0.019, -0.036, 11.541]], "sites_fractional": [["O", 0.7609, 0.8026, 0.3753], ["Be", 0.6298, 0.7831, 0.4166], ["Be", 0.5975, 0.175, 0.3794], ["Si", 0.9474, 0.9821, 0.8658], ["O", 0.4431, 0.4822, 0.605], ["O", 0.0561, 0.2895, 0.2374], ["O", 0.2992, 0.2388, 0.4865], ["O", 0.0885, 0.5166, 0.2512], ["Be", 0.8232, 0.7591, 0.2644], ["O", 0.4138, 0.6919, 0.3342], ["Be", 0.1337, 0.8757, 0.419], ["O", 0.7942, 0.2661, 0.7749], ["O", 0.0072, 0.5148, 0.7807], ["Si", 0.2074, 0.9989, 0.8154], ["O", 0.3429, 0.021, 0.389], ["O", 0.1646, 0.3446, 0.862], ["O", 0.554, 0.8932, 0.4037], ["Si", 0.208, 0.3483, 0.4819], ["Be", 0.8208, 0.3478, 0.2114], ["O", 0.1445, 0.653, 0.6766], ["O", 0.9177, 0.158, 0.388], ["O", 0.0525, 0.638, 0.4533], ["Si", 0.9914, 0.7551, 0.9897], ["O", 0.8184, 0.2087, 0.1897], ["O", 0.9063, 0.9606, 0.4987], ["Be", 0.2714, 0.8649, 0.6062], ["O", 0.9323, 0.9657, 0.272], ["O", 0.7228, 0.7519, 0.7942], ["Be", 0.1607, 0.2447, 0.7751], ["Be", 0.9889, 0.271, 0.3612], ["Be", 0.2191, 0.0418, 0.315], ["Si", 0.607, 0.7677, 0.87], ["O", 0.7788, 0.844, 0.6003], ["O", 0.2052, 0.1247, 0.7671], ["Si", 0.5095, 0.3931, 0.6863], ["O", 0.2865, 0.6325, 0.5133], ["Be", 0.6909, 0.5779, 0.4989], ["Be", 0.7771, 0.875, 0.0299], ["O", 0.6827, 0.3696, 0.1896], ["Be", 0.7797, 0.1708, 0.3174], ["O", 0.2429, 0.1718, 0.2883], ["O", 0.5971, 0.1608, 0.1161], ["Be", 0.8422, 0.1297, 0.0388], ["Be", 0.6439, 0.4036, 0.3388], ["Si", 0.0374, 0.3856, 0.8212], ["O", 0.2598, 0.9874, 0.9476], ["O", 0.8956, 0.3712, 0.3362], ["Si", 0.3803, 0.6865, 0.1973], ["O", 0.5841, 0.9376, 0.1817], ["Be", 0.4303, 0.9257, 0.4434], ["O", 0.0794, 0.9433, 0.8244], ["O", 0.4999, 0.1413, 0.4859], ["O", 0.2975, 0.7841, 0.142], ["Be", 0.4399, 0.9265, 0.7427], ["O", 0.2535, 0.4231, 0.3703], ["Be", 0.8565, 0.9505, 0.6329], ["Si", 0.2275, 0.4723, 0.2422], ["Be", 0.3183, 0.513, 0.5787], ["Be", 0.5709, 0.8321, 0.1085], ["Be", 0.0188, 0.6106, 0.3287], ["O", 0.1096, 0.0078, 0.4012], ["Si", 0.1805, 0.2477, 0.1843], ["O", 0.5852, 0.6356, 0.9199], ["O", 0.9409, 0.085, 0.9557], ["O", 0.5003, 0.4401, 0.8212], ["O", 0.0709, 0.3048, 0.4747], ["O", 0.9358, 0.3612, 0.9151], ["O", 0.7536, 0.6172, 0.606], ["O", 0.2024, 0.9784, 0.1798], ["Be", 0.8168, 0.8634, 0.474], ["Si", 0.7922, 0.7245, 0.6757], ["O", 0.0364, 0.2957, 0.7071], ["O", 0.4705, 0.1999, 0.2974], ["O", 0.1719, 0.1669, 0.0713], ["O", 0.8492, 0.3141, 0.561], ["Be", 0.7976, 0.366, 0.4369], ["O", 0.6914, 0.273, 0.3863], ["O", 0.3875, 0.0888, 0.1061], ["O", 0.3745, 0.8373, 0.5232], ["O", 0.6471, 0.3874, 0.6487], ["O", 0.9009, 0.8611, 0.9432], ["O", 0.4933, 0.029, 0.6854], ["O", 0.5384, 0.4912, 0.0511], ["O", 0.9019, 0.6456, 0.2602], ["O", 0.5061, 0.7115, 0.1307], ["Si", 0.5308, 0.1442, 0.6267], ["O", 0.6733, 0.1635, 0.6204], ["Si", 0.8536, 0.583, 0.137], ["O", 0.7157, 0.4411, 0.9057], ["Be", 0.986, 0.3053, 0.5851], ["Be", 0.698, 0.2465, 0.121], ["O", 0.0729, 0.8096, 0.0888], ["O", 0.8134, 0.8246, 0.1518], ["O", 0.1558, 0.8223, 0.5399], ["O", 0.2933, 0.9183, 0.7277], ["Be", 0.6473, 0.0408, 0.1246], ["O", 0.247, 0.3643, 0.1546], ["O", 0.9203, 0.646, 0.031], ["O", 0.4989, 0.8294, 0.8104], ["O", 0.8943, 0.449, 0.1429], ["O", 0.0736, 0.7074, 0.8856], ["Si", 0.2616, 0.0568, 0.0681], ["Be", 0.3727, 0.7202, 0.4619], ["Be", 0.4767, 0.157, 0.1682], ["O", 0.2194, 0.4299, 0.5909], ["Si", 0.7411, 0.2815, 0.6484], ["O", 0.7176, 0.4736, 0.4265], ["Be", 0.5957, 0.621, 0.071], ["Be", 0.5794, 0.4501, 0.1713], ["Be", 0.5215, 0.5982, 0.358], ["O", 0.7613, 0.2373, 0.9939], ["O", 0.9295, 0.7183, 0.7103], ["O", 0.7752, 0.0126, 0.08], ["Si", 0.1724, 0.8405, 0.1799], ["Be", 0.6137, 0.9646, 0.3103], ["O", 0.146, 0.8041, 0.3103], ["O", 0.6839, 0.0718, 0.3324], ["Be", 0.8452, 0.9477, 0.1801], ["O", 0.5345, 0.4863, 0.2925], ["Si", 0.0369, 0.6461, 0.7657], ["Si", 0.8017, 0.327, 0.8993], ["Si", 0.9658, 0.0286, 0.3884], ["O", 0.594, 0.6617, 0.4464], ["Be", 0.992, 0.415, 0.2366], ["Si", 0.584, 0.4923, 0.9165], ["O", 0.3099, 0.5687, 0.1879], ["O", 0.7155, 0.6077, 0.1307], ["Si", 0.1504, 0.6787, 0.54], ["Si", 0.3757, 0.1601, 0.396], ["O", 0.4701, 0.2597, 0.6841], ["O", 0.6465, 0.8321, 0.9917], ["O", 0.8716, 0.9939, 0.7507]]}, "run_times": ["r²SCAN and HSE06 on the channel's crystal in our DFT code (4 atoms): 11 s on 16 vCPUs (Intel Xeon).", "melt, quench and vibrations of the glass with PET-MAD, 6 runs (132 atoms): 2,958 to 4,995 s each on 4 vCPUs (AMD EPYC).", "r²SCAN relaxation of the glass in our DFT code, 6 runs (132 atoms): 100 to 735 s each on 16 vCPUs (AMD EPYC, Intel Xeon).", "levels of the glass in our DFT code, once with HSE06 and twice with dielectric-dependent PBE0, 6 runs (132 atoms): 166 to 368 s each on 16 vCPUs (AMD EPYC, Intel Xeon).", "melt and quench of the insulator on the channel with PET-MAD, 10 runs (314 atoms): 649 to 1,782 s each on 16 vCPUs (AMD EPYC, Intel Xeon).", "r²SCAN relaxation of the stack in our DFT code, 10 runs (404 atoms): 347 to 1,100 s each on 16 vCPUs (AMD EPYC, Intel Xeon)."]}